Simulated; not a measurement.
{"material": "amorphous Hf₅₄Ti₃₃La₁₃ oxide", "family": "amorphous high-κ oxides", "design": {"base": "Hf", "second": "Ti", "second_percent": 33, "third": "La", "third_percent": 13, "fourth": null, "fourth_percent": 0, "nitrogen": 0}, "nominal_atomic_percent": {"Hf": 18.4, "La": 4.43, "O": 65.93, "Ti": 11.24}, "method": "One cell of this glass, which learned potentials quenched from the melt and DFT then relaxed. One cell's values scatter about the glass's. Springs kept the hot anions from pairing. So fast a quench leaves more disorder than a real glass has, and the composition may really crystallise or unmix. VASP then calculated the cells in r²SCAN+rVV10 at one k-point, without spin. A cell counts as relaxed if no force is over 0.15 eV/Å. A learned potential proposes how the ions follow a strain or a field, and directions in which it slides are pinned. That can leave one cell's modulus a fifth too high. The moduli are Voigt's averages, an upper bound. Neighbours are counted within 1.32 times the cation's usual distance to its three nearest anions, and their means are over the cations. The mean bond length averages each kind of bond's median. The formation energy is from the elements' crystals and molecules, whose runs had their own cutoff and k-meshes, with no correction. The electrons' responses are plain r²SCAN's. The spectrum is of independent electrons on a finer mesh, with the empty bands raised by HSE06's shift. Tauc's line is fitted where α is 30,000 to 200,000 per cm, and no gap is given where it ends well below the cells' lowest transitions. The index is at 633 nm, from ε∞ in a finite field, with that spectrum's dispersion.", "check_against_measurements": {"summary": "Against measurements on dense films and bulk glasses of oxides and oxynitrides, this method's mean error, and its root-mean-square error in a change, were: density 1% low and 5% (45 cases); Young's modulus 18% low and 21% (29 cases); index 1% high and 3% (34 cases); dielectric constant κ 3% low and 37% (76 cases); Tauc gap 13% low and 23% (31 cases, and 1 with no value). Over amorphous materials of all sorts, they were 1% high and 2% for 50 bond lengths, and 1% high and 13% for 53 coordination numbers. No formation energy or thermal conductivity was compared.", "properties": {"density": {"bar": "met", "least_change_taken_as_resolved": "12%"}, "Young's modulus": {"bar": "missed, with an error in a change of 21% (23% among films), against a bar of 11% and 64% for predicting no change", "least_change_taken_as_resolved": "26%"}, "refractive index": {"bar": "missed, with an error in a change of 4.1% among films, against a bar of 3.5% and 19% for predicting no change", "least_change_taken_as_resolved": "7%"}, "dielectric constant κ": {"bar": "missed, with an error in a change of 37% (45% among films), against a bar of 15% and 90% for predicting no change", "least_change_taken_as_resolved": "57%"}, "Tauc gap": {"bar": "missed, with an error in a change of 23%, against a bar of 9% and 39% for predicting no change", "least_change_taken_as_resolved": "26%"}, "mean bond length": {"bar": "missed, with an error in a change of 2.7% among films, against a bar of 2% and 22% for predicting no change", "least_change_taken_as_resolved": "4%"}, "mean coordination number": {"bar": "missed, with an error in a change of 13% (15% among films), against a bar of 10% and 69% for predicting no change", "least_change_taken_as_resolved": "17%"}}}, "atoms_in_the_cell": {"Hf": 18, "La": 6, "O": 67, "Ti": 11}, "density_g_per_cm3": 7.272, "youngs_modulus_gpa": 119.712, "mean_coordination": 6.4, "mean_bond_length_angstrom": 2.15, "formation_energy_ev_per_atom": -3.623, "static_dielectric_constant": 24.28, "refractive_index": 2.172, "tauc_gap_ev": 4.388, "bulk_modulus_gpa": 116.816, "shear_modulus_gpa": 45.031, "electronic_dielectric_constant": 4.537, "hse06_gap_between_levels_at_gamma_ev": 4.397, "failures": [], "structure_from_the_learned_potential": {"cubic_cell_side_angstrom": 10.898, "positions_angstrom": {"Hf": [[10.324, 3.284, 6.948], [9.58, 9.097, 4.209], [2.052, 4.732, 5.668], [2.803, 6.843, 8.816], [1.479, 5.539, 0.815], [7.814, 0.597, 2.158], [9.641, 3.425, 1.969], [0.48, 1.443, 4.341], [8.298, 6.221, 6.428], [1.053, 2.669, 9.877], [3.438, 10.072, 8.826], [7.854, 3.341, 4.931], [6.535, 0.247, 9.34], [5.005, 5.68, 6.531], [4.425, 2.546, 8.374], [3.175, 8.393, 1.132], [5.641, 8.882, 6.874], [0.404, 0.0, 1.374]], "La": [[4.838, 1.38, 4.916], [7.802, 3.52, 9.35], [5.893, 8.652, 3.324], [2.557, 8.15, 5.16], [8.088, 7.688, 9.522], [4.359, 0.757, 1.239]], "O": [[1.279, 7.457, 1.152], [1.632, 5.256, 9.649], [8.371, 3.242, 7.14], [10.517, 7.71, 3.113], [9.507, 4.741, 5.428], [8.324, 2.296, 3.196], [6.307, 1.839, 8.258], [9.183, 7.917, 7.279], [9.896, 10.655, 7.077], [5.049, 7.423, 5.48], [0.846, 7.375, 8.169], [5.375, 4.458, 1.306], [3.745, 2.652, 3.002], [8.87, 5.691, 8.362], [1.873, 0.37, 5.384], [8.233, 4.068, 0.705], [8.134, 9.638, 2.731], [5.114, 9.978, 5.291], [1.54, 10.415, 8.047], [10.596, 5.523, 2.031], [5.303, 3.709, 9.728], [8.574, 1.009, 9.314], [8.497, 4.83, 3.164], [3.749, 0.775, 7.254], [9.952, 9.37, 9.236], [0.41, 3.223, 3.326], [3.492, 6.374, 0.13], [6.657, 6.058, 10.583], [2.879, 6.186, 6.78], [5.975, 3.481, 3.969], [10.194, 9.29, 0.936], [3.834, 5.122, 4.655], [9.699, 1.379, 1.374], [10.339, 3.799, 9.148], [2.827, 8.545, 9.895], [5.457, 9.403, 8.962], [2.312, 10.184, 1.017], [8.024, 9.885, 5.234], [4.963, 9.268, 1.201], [0.24, 8.795, 5.623], [7.031, 1.575, 5.587], [4.37, 3.665, 6.742], [10.255, 6.606, 10.393], [4.449, 0.734, 9.77], [0.49, 0.805, 10.361], [5.934, 0.504, 2.976], [2.429, 2.593, 8.466], [0.21, 1.726, 8.025], [1.334, 2.784, 5.864], [0.954, 5.942, 4.588], [1.634, 1.172, 2.604], [2.646, 4.765, 2.189], [0.572, 4.952, 7.158], [10.59, 10.671, 3.446], [9.69, 1.882, 5.442], [3.422, 8.204, 3.124], [6.805, 4.981, 5.879], [6.691, 7.153, 7.399], [6.805, 0.631, 0.412], [8.332, 7.085, 1.311], [2.668, 2.458, 0.403], [7.222, 10.234, 7.578], [3.632, 8.635, 7.388], [6.057, 6.185, 2.874], [4.6, 5.954, 8.62], [8.777, 7.147, 4.698], [0.526, 3.607, 0.752]], "Ti": [[5.031, 5.315, 10.564], [8.218, 0.322, 6.342], [10.208, 7.54, 1.253], [10.114, 5.935, 3.838], [1.884, 1.071, 7.072], [10.136, 0.244, 8.949], [4.735, 4.43, 3.115], [2.089, 2.948, 2.088], [10.684, 8.819, 7.436], [10.766, 5.725, 8.824], [7.31, 5.578, 1.697]]}}, "structure_relaxed_by_dft": {"cubic_cell_side_angstrom": 10.883, "positions_angstrom": {"Hf": [[10.32, 3.258, 6.924], [9.548, 9.08, 4.208], [2.053, 4.741, 5.656], [2.802, 6.841, 8.773], [1.466, 5.537, 0.802], [7.777, 0.617, 2.173], [9.623, 3.413, 1.974], [0.505, 1.421, 4.336], [8.284, 6.215, 6.418], [1.046, 2.659, 9.864], [3.456, 10.051, 8.849], [7.825, 3.343, 4.926], [6.524, 0.273, 9.351], [4.984, 5.687, 6.499], [4.424, 2.543, 8.356], [3.166, 8.37, 1.124], [5.668, 8.891, 6.878], [0.404, 10.873, 1.381]], "La": [[4.802, 1.393, 4.918], [7.789, 3.545, 9.332], [5.881, 8.644, 3.318], [2.623, 8.345, 5.193], [8.08, 7.67, 9.489], [4.327, 0.751, 1.258]], "O": [[1.275, 7.451, 1.175], [1.644, 5.225, 9.624], [8.371, 3.192, 7.123], [10.466, 7.695, 3.096], [9.474, 4.728, 5.439], [8.292, 2.303, 3.197], [6.305, 1.85, 8.237], [9.181, 7.899, 7.263], [9.869, 10.629, 7.078], [5.092, 7.431, 5.461], [0.838, 7.348, 8.16], [5.381, 4.469, 1.296], [3.737, 2.656, 3.0], [8.867, 5.676, 8.34], [1.914, 0.34, 5.371], [8.219, 4.057, 0.707], [8.133, 9.638, 2.725], [4.991, 9.951, 5.302], [1.563, 10.359, 8.014], [10.574, 5.506, 2.025], [5.279, 3.696, 9.727], [8.555, 1.007, 9.329], [8.48, 4.824, 3.164], [3.766, 0.761, 7.259], [9.942, 9.345, 9.225], [0.402, 3.199, 3.319], [3.48, 6.365, 0.134], [6.665, 6.028, 10.535], [2.88, 6.219, 6.739], [5.961, 3.496, 3.96], [10.178, 9.281, 0.927], [3.84, 5.13, 4.636], [9.695, 1.366, 1.406], [10.325, 3.774, 9.105], [2.814, 8.52, 9.884], [5.474, 9.4, 8.972], [2.315, 10.172, 0.987], [7.987, 9.88, 5.237], [4.961, 9.233, 1.168], [0.236, 8.799, 5.615], [7.003, 1.574, 5.576], [4.301, 3.666, 6.721], [10.285, 6.558, 10.389], [4.451, 0.747, 9.765], [0.467, 0.8, 10.356], [5.908, 0.476, 3.001], [2.429, 2.541, 8.46], [0.223, 1.691, 8.008], [1.357, 2.762, 5.838], [0.922, 5.893, 4.554], [1.662, 1.163, 2.6], [2.644, 4.758, 2.181], [0.592, 4.931, 7.136], [10.616, 10.629, 3.445], [9.687, 1.841, 5.425], [3.413, 8.252, 3.125], [6.787, 4.957, 5.912], [6.69, 7.161, 7.401], [6.778, 0.707, 0.433], [8.312, 7.077, 1.286], [2.654, 2.455, 0.39], [7.204, 10.244, 7.572], [3.675, 8.595, 7.429], [6.049, 6.196, 2.853], [4.594, 5.931, 8.594], [8.752, 7.154, 4.701], [0.521, 3.601, 0.75]], "Ti": [[5.019, 5.312, 10.539], [8.208, 0.351, 6.336], [10.186, 7.534, 1.243], [10.095, 5.924, 3.83], [1.901, 1.051, 7.072], [10.108, 0.239, 8.949], [4.712, 4.435, 3.102], [2.071, 2.95, 2.082], [10.68, 8.809, 7.425], [10.772, 5.702, 8.804], [7.297, 5.568, 1.675]]}}, "run_times": ["melt and quench on the learned potential PET-MAD-S 1.6 (with VASP's single points, to correct its pressure), 6 runs (97 to 102 atoms): 6,405 to 11,289 s each on 4 vCPUs (AMD EPYC).", "r²SCAN+rVV10 relaxation in VASP, 6 runs (97 to 102 atoms): 467 to 1,912 s each on 16 vCPUs (AMD EPYC, Intel Xeon).", "r²SCAN response to a field in VASP, 4 runs (97 to 102 atoms): 2,138 to 3,485 s each on 16 vCPUs (AMD EPYC).", "r²SCAN+rVV10 force constants in VASP, 4 runs (97 to 102 atoms): 800 to 1,478 s each on 16 vCPUs (AMD EPYC, Intel Xeon).", "r²SCAN+rVV10 elastic constants in VASP, 6 runs (97 to 102 atoms): 1,364 to 3,909 s each on 16 vCPUs (AMD EPYC, Intel Xeon).", "HSE06 levels in VASP, 4 runs (97 to 102 atoms): 436 to 562 s each on 16 vCPUs (AMD EPYC).", "r²SCAN optical spectrum in VASP, 4 runs (97 to 102 atoms): 836 to 1,193 s each on 16 vCPUs (AMD EPYC, Intel Xeon)."]}